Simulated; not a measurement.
{"formula": "Fe2As3S", "space_group": "Pm", "property": "magnetic ground state among collinear orders", "method": {"name": "r²SCAN", "program": "dft", "known_error": "On metals of V to Ni other than oxides and halides in our tests, it told rightly whether a magnet has a net moment or is an antiferromagnet in 82 of 96, made strong magnets' net moments 14% too large on average, and gave moments to 13 of 22 that have no magnetic order. Its competing phases and elements may have used any of our builds. Put on one zero, their energies agreed within 0.13 meV per atom in nine of ten, but about one magnetic run in fifty ended in another state."}, "notes": ["The moments are spins alone, and a site's is that within a sphere whose radius is about 0.4 of its atom's shortest bond.", "A label such as Fe1 counts that element's sites, in the structure's order.", "The polarisation is averaged over about 0.1 eV.", "Moments that are too large can reverse the polarisation's sign, as they do in iron.", "In our tests r²SCAN made most magnetic metals' net moments too large, a few by over half. A weak moment can be several times too large, and even a large one may not be real."], "caution": "Some of these results are doubtful; see the notes after them.", "structure": {"cell": {"a": 5.038, "b": 3.057, "c": 5.84, "beta": 91.27}, "sites": [["Fe", "1a", 0, 0, 0], ["Fe", "1b", 0.4765, 0.5, 0.4826], ["As", "1a", 0.1668, 0, 0.6281], ["As", "1a", 0.7989, 0, 0.3564], ["As", "1b", 0.6709, 0.5, 0.8546], ["S", "1b", 0.2989, 0.5, 0.1247]], "relaxed_in": "r²SCAN", "starting_structure": "a calculated one from the Open Quantum Materials Database"}, "values": {"magnetic_order": "ferrimagnetic", "kind_of_order_is_decided_in_this_method": true, "net_moment_μB_per_formula_unit": 0.18, "magnetisation_T": 0.023, "site_moments_μB": {"Fe1": 1.1, "Fe2": -1.01}, "spin_polarisation_at_fermi_level_percent": 19, "list_of_orders": [{"order": "the ground state's order (spins opposed in none of the Fe1–Fe1 pairs at 3.02 Å, all of the Fe1–Fe2 pairs at 3.96 Å and all at 4.18 Å)", "energy_meV_per_magnetic_atom": -19.2}, {"order": "spins opposed in none of the Fe1–Fe1 pairs at 3.02 Å, none of the Fe1–Fe2 pairs at 3.96 Å and all at 4.18 Å (0.8 μB on Fe)", "energy_meV_per_magnetic_atom": -12.1}, {"order": "spins opposed in none of the Fe1–Fe1 pairs at 3.02 Å, all of the Fe1–Fe2 pairs at 3.96 Å and half at 4.18 Å", "energy_meV_per_magnetic_atom": -10.6}, {"order": "parallel spins (0.6 μB on Fe)", "energy_meV_per_magnetic_atom": 0}, {"order": "spins opposed in all of the Fe1–Fe1 pairs at 3.02 Å, half of the Fe1–Fe2 pairs at 3.96 Å and half at 4.18 Å", "energy_meV_per_magnetic_atom": 52}]}, "ground_state": {"method": "r²SCAN", "program": "dft", "energy_above_hull_meV_per_atom": 26}, "notes_on_the_results": {"notes": ["By their coarse meshes of k-points, the list's energies can be several meV off.", "Spins are parallel out to 3.06 Å, and opposed in all of the Fe1–Fe2 pairs at 3.97 Å and in all at 4.19 Å.", "This is the lowest state found from 19 collinear starts. The list's distances and energies, per Fe, are from rougher runs with fewer k-points, on the structure relaxed from parallel spins. With the two compared states relaxed and with the full k-points, this state lies 22 meV per Fe below parallel spins. The list leaves out further states, from −8.7 up."]}}